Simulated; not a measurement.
{"film": "amorphous In–Sn oxide (In:Sn = 5:1)", "atoms_in_a_cell": {"In": 50, "Sn": 10, "O": 95}, "method": "Plane-wave PAW calculations in our DFT code, on periodic amorphous cells of 52 to 72 metal atoms, which a learned potential quenched and r²SCAN relaxed. The other methods are single points there, and the nuclei are at rest. DD-PBE0 has 1/ε∞ of exact exchange, and HISS is a double range-separated hybrid. DD-RSH-CAM has Thomas and Fermi's range here, counting any filled outer d shells, which isn't fitted to ε(q) as the published method's is. In the gaps that share is 0.242 and that range 1.28 Å⁻¹, while for ε∞ DD-PBE0's share is 1.11 over r²SCAN's ε∞ of the cell. The structures are from the one k-point (¼, ¼, ¼), and the levels and masses from a 2×2×2 mesh that includes Γ. Permittivities are by perturbation theory, with the field on a shifted 2×2×2 mesh in r²SCAN, and at that one k-point in DD-PBE0, which lowered a hybrid's ε∞ by 1% in a cell of InGaZnO₄. The middle of the smooth cutoff is at 540 eV, or 510 in the hybrids and 570 in TASK, and the ageing's trials were at 330.", "film's_making": "The film is modelled by 6 cubic and periodic cells of 155 atoms, with no surface and no hydrogen of their own. They're fully oxidised (In at +3, Sn at +4), so no cation dopes them, and they have no carriers. A learned potential cooled each from a melt, at 30 K/ps from 1,900 to 700 K, at no pressure. Its cations began mixed at random, and cells so small can't show whether they would separate. 3 more of this film's cells were dropped for beginning to crystallise. r²SCAN relaxed the cells to zero pressure, though a cube keeps a shear stress, mostly of 1 to 2 GPa, and aged them: it put a vacancy (neutral, and +2) or a proton at each O, or a hydride beside each metal atom, relaxed, undid that and relaxed again, and kept forms that were over 0.04 eV lower with no O–O or metal–metal bond. A wider search can still find lower ones. A sputtered or ALD film isn't made so, and its structure may differ.", "definitions": "The gap is from the highest filled level to the lowest empty one. The former is a localised tail state, so it isn't a Tauc gap. An edge's zero is the electrostatic potential within 0.5 Å of the O nuclei, less the free atom's, as a mean. It depends on the PAW datasets, so only changes between films in one method mean anything. Those aren't band offsets, since the zero moves with O's neighbours, as a core level does. The mass is the mean of three at the conduction band's minimum, with no carriers. The ions' part is harmonic and at fixed strain, and one soft mode can raise it greatly, so a film's is its cells' median. A metal atom is bonded to each O within 2.65 Å for In and 2.6 Å for Sn. The number of atoms that a state is spread over is the inverse of the sum of their shares' squares. Bragg strength is the mean of the three largest |⟨exp(ik·r)⟩|², and crystal-like atoms are counted by Steinhardt's q₆, each for the more ordered of the cations and the anions. A cell that passed 0.35 or 25% was dropped.", "known_errors": "The following tests are of the same methods in amorphous In–Ga–Zn oxides, and not in this film. In one cell of InGaZnO₄, Γ alone gave gaps within 0.05 eV (1.1%) of this mesh's in r²SCAN, TASK, HSE06, PBE0, DD-RSH-CAM and G₀W₀, and finer meshes raised r²SCAN's ε∞ by 0.4%. G₀W₀'s gap there, at Γ, was 21% wider from HSE06 than from r²SCAN. Before any ageing, eight cells of InGaZnO₄ that were three times as large had mean gaps at Γ 11 ± 4% narrower in r²SCAN and 7 ± 2% in HSE06 than eight of 168 atoms (with standard errors). So the gap isn't converged in size, probably since a larger cell holds a deeper tail state. In r²SCAN those cells were 1.3 ± 0.8% denser, and their mean bonds 0.1 to 0.2% longer. For ten cells drawn at random across the films, r²SCAN in VASP (at 600 eV, with its own PAW datasets) gave gaps at Γ 1.2 to 2.7% narrower than our DFT code's, and pressures of 0.8 to 1.1 GPa, which our DFT code's stiffnesses turn into 0.8 to 1.2% more volume. With harder datasets, at 750 eV and Γ alone, one of them had −0.6 GPa.", "lab_check": "Measured amorphous oxides with Sn, Si or Mg were compared with the nearest of our films, or with a mean of two. Films with W, Al, Hf or any other added cation weren't checked, nor were any masses, edges or permittivities. Four densities, of In–Si and In–Sn oxides, were 7.2% off in r²SCAN (root mean square), and their changes by 60% of the measured ones, which misses our bars of 5 and 50%. In–Si's three were 5 to 9% too high and In–Sn's 4% too low, but they were measured in different ways. With no bar set, ours were 16 and 21% denser than an ALD Sn–Zn oxide and SnO₂ from solution. The peaks of nine In–O, Sn–O and Zn–O bond lengths were 0.8% off (root mean square), within our bar of 2%. Against six measured gaps of oxides with Sn or Mg, HSE06's were 17 to 45% too narrow (31% on average), which misses our bar of 15%, r²SCAN's 63% and TASK's 36%, while DD-RSH-CAM's were on average 18% too wide. HISS's and DD-PBE0's were 12 and 15% off, either way (root mean squares). No method gave the changes from film to film better than guessing none, though the papers' ways of reading a gap differ by about as much as their films do. A measured gap is an extrapolated onset, which leaves out the tail states that set these.", "cell": 6, "structure_in_r²SCAN": {"cube's_side_Å": 12.685, "positions_Å": ["In 4.594 4.150 2.630", "In 3.111 7.080 7.642", "In 3.693 2.256 12.117", "In 12.501 0.890 3.749", "In 6.262 1.400 10.216", "In 8.380 4.787 10.321", "In 11.059 11.629 10.200", "In 1.833 12.186 9.750", "In 4.103 11.545 12.349", "In 7.355 10.709 10.132", "In 1.443 6.461 10.635", "In 9.783 8.210 10.289", "In 11.202 4.647 2.940", "In 5.565 5.933 5.744", "In 9.009 6.424 1.072", "In 10.428 2.271 8.417", "In 12.457 6.771 6.051", "In 0.791 2.780 9.930", "In 3.924 9.750 9.642", "In 6.447 7.106 8.816", "In 5.286 10.676 2.616", "In 2.009 10.792 2.264", "In 12.380 12.327 7.158", "In 10.734 10.852 3.175", "In 2.055 4.531 4.805", "In 4.333 4.371 9.198", "In 7.492 12.000 0.438", "In 10.226 0.689 1.225", "In 8.447 12.396 7.795", "In 7.845 4.381 3.859", "In 6.434 1.390 2.675", "In 8.128 3.370 0.729", "In 12.667 7.859 2.245", "In 0.635 9.945 11.894", "In 11.591 5.327 8.981", "In 3.042 11.980 5.189", "In 1.759 4.783 1.216", "In 9.029 6.070 6.811", "In 3.169 7.856 0.915", "In 7.772 10.978 4.726", "In 5.031 12.385 7.529", "In 11.726 3.555 5.948", "In 2.889 1.492 2.414", "In 5.212 5.682 12.164", "In 9.159 1.607 11.108", "In 6.442 8.605 12.189", "In 11.286 3.955 12.128", "In 9.860 9.661 7.039", "In 7.427 2.965 7.469", "In 5.847 9.178 6.329", "Sn 0.325 8.826 8.685", "Sn 0.375 9.918 5.163", "Sn 5.058 2.437 5.747", "Sn 6.449 7.754 2.725", "Sn 3.035 7.444 4.209", "Sn 9.891 7.684 4.077", "Sn 9.682 1.460 4.899", "Sn 0.761 0.968 12.590", "Sn 2.233 2.271 7.204", "Sn 9.835 9.759 0.316", "O 9.224 10.879 9.065", "O 3.584 11.652 8.785", "O 3.621 0.964 6.456", "O 12.204 3.334 8.252", "O 12.328 4.548 1.187", "O 1.949 6.476 5.835", "O 0.423 8.641 6.681", "O 2.021 1.270 10.930", "O 4.933 5.824 7.754", "O 8.082 4.786 8.166", "O 3.680 10.004 1.147", "O 2.380 8.771 8.615", "O 6.792 6.698 0.748", "O 4.369 7.883 2.737", "O 6.381 1.232 6.584", "O 9.539 7.887 12.388", "O 1.759 6.785 2.706", "O 9.826 6.269 9.567", "O 8.491 7.755 2.646", "O 1.898 2.637 0.536", "O 6.475 9.341 1.484", "O 2.421 3.653 2.939", "O 10.857 0.262 8.529", "O 6.474 3.957 5.720", "O 3.107 6.097 9.538", "O 3.616 11.763 3.264", "O 1.344 11.396 6.141", "O 4.538 7.670 11.965", "O 4.385 3.975 11.252", "O 9.592 2.789 6.519", "O 2.574 10.608 11.119", "O 11.011 9.868 11.385", "O 2.252 12.561 0.918", "O 6.516 6.092 3.854", "O 9.177 4.577 2.202", "O 1.711 6.542 12.684", "O 3.911 5.352 1.102", "O 9.998 2.513 0.278", "O 7.627 8.476 10.097", "O 7.140 7.199 6.784", "O 12.305 0.830 1.570", "O 8.880 12.540 5.795", "O 11.373 10.768 6.078", "O 10.411 0.250 3.381", "O 11.103 2.815 3.985", "O 5.564 12.132 1.052", "O 7.480 2.958 11.357", "O 3.581 3.604 6.353", "O 10.947 8.795 8.645", "O 5.233 8.755 8.341", "O 0.068 4.790 10.706", "O 9.443 9.736 4.296", "O 5.657 2.768 8.736", "O 10.087 3.389 10.168", "O 11.081 5.369 6.926", "O 2.061 9.292 4.116", "O 7.791 10.246 6.724", "O 12.227 2.137 11.448", "O 3.939 5.466 4.297", "O 1.043 3.033 5.855", "O 10.094 7.784 6.121", "O 1.166 9.186 1.076", "O 4.641 0.647 11.247", "O 5.465 10.261 11.073", "O 11.191 9.394 1.722", "O 4.818 11.038 5.996", "O 9.300 5.708 4.727", "O 8.407 1.593 8.844", "O 10.900 6.714 2.477", "O 0.454 8.322 10.658", "O 10.194 12.664 11.816", "O 12.546 5.143 4.597", "O 8.001 1.200 1.262", "O 1.824 0.873 4.048", "O 2.508 3.286 8.876", "O 4.549 2.167 1.371", "O 1.108 0.929 8.220", "O 11.998 8.306 4.260", "O 6.611 3.653 2.202", "O 11.647 1.090 5.753", "O 6.592 12.174 8.801", "O 0.166 10.918 8.956", "O 6.353 9.313 4.205", "O 7.581 0.065 11.152", "O 9.371 11.349 1.483", "O 9.289 4.998 12.244", "O 8.081 2.263 4.037", "O 4.795 2.164 3.848", "O 0.219 11.968 11.482", "O 6.720 12.106 3.422", "O 0.128 11.187 3.497", "O 0.414 6.707 8.484", "O 8.044 10.193 12.125", "O 4.287 7.772 5.817", "O 6.472 5.757 10.412"], "greatest_shear_stress_from_being_held_cubic_GPa": 0.7}, "network_in_r²SCAN": {"percent_of_atoms_by_their_number_of_bonds": {"In": {"5": 40, "6": 54, "7": 6}, "Sn": {"5": 30, "6": 70}, "O": {"3": 43, "4": 56, "5": 1}}, "bonds'_quartiles_Å": {"In–O": [2.118, 2.167, 2.249], "Sn–O": [2.015, 2.064, 2.112]}, "percent_of_linked_polyhedra_that_share": {"a corner": 69, "an edge": 29, "a face": 2}, "radius_of_a_cell's_widest_void_to_the_nuclei_Å": 2.6, "Bragg_strength": 0.26, "percent_of_crystal-like_atoms": 3, "mean_Bader_charges_e": {"In": 1.94, "Sn": 2.53, "O": -1.29}}, "edge_states_in_HSE06": {"highest_filled": {"atoms_that_it_is_spread_over": 8, "percent_on": {"In": 5, "Sn": 0, "O": 95}}, "lowest_empty": {"atoms_that_it_is_spread_over": 146, "percent_on": {"In": 40, "Sn": 7, "O": 53}}}, "warnings_on_these_values": ["permittivities: soft_polar_mode", "DD-PBE0's ε∞: coarse_field_mesh"], "values": {"gap, in eV": {"r²SCAN": 1.0, "TASK": 1.89, "HSE06": 1.96, "HISS": 2.93, "DD-PBE0": 2.57, "DD-RSH-CAM": 3.3}, "valence edge against a reference at the O atoms, in eV": {"r²SCAN": -10.35, "TASK": -10.89, "HSE06": -11.08, "HISS": -12.14, "DD-PBE0": -11.44, "DD-RSH-CAM": -12.18}, "conduction edge against a reference at the O atoms, in eV": {"r²SCAN": -9.36, "TASK": -9.01, "HSE06": -9.12, "HISS": -9.21, "DD-PBE0": -8.86, "DD-RSH-CAM": -8.88}, "electron's effective mass, in m₀": {"r²SCAN": 0.189, "TASK": 0.236, "HSE06": 0.21}, "optical permittivity ε∞": {"r²SCAN": 4.52, "DD-PBE0": 4.09}, "ions' part of the static permittivity": {"r²SCAN": 12.9}, "density, in g/cm³": {"r²SCAN": 6.87}, "mean In–O bond, in Å": {"r²SCAN": 2.195}, "mean Sn–O bond, in Å": {"r²SCAN": 2.07}, "mean number of bonds of In": {"r²SCAN": 5.66}, "mean number of bonds of Sn": {"r²SCAN": 5.7}, "mean number of bonds of O": {"r²SCAN": 3.58}}, "ageing_in_r²SCAN": {"trials": 345, "distinct_lower_forms_found,_summed_over_their_rounds": 0, "lower_forms_taken": 0, "each_cell's_fall_in_energy_eV": [0.0], "like_trials_afterwards_at_random_sites": 24, "falls_of_over_0.04_eV_in_those": []}, "note_on_the_runs": "A run of the ageing, or of its test, holds up to about 50 relaxations, of which only the longest gives the steps and atoms below. A figure in a warning there is one run's.", "run_times": ["anneals by molecular dynamics, and relaxations with a learned potential, and not DFT, 7 runs (155 atoms): 99 to 263 s each on one shared H100.", "r²SCAN relaxation of the atoms and the volume, in our DFT code (155 atoms): 152 s on 16 vCPUs (Intel Xeon).", "rough r²SCAN relaxations that age the cell, in our DFT code, 115 runs (154 to 156 atoms): 198 to 2,598 s each on 8 vCPUs (AMD EPYC, Intel Xeon).", "permittivities by perturbation theory, in r²SCAN and then DD-PBE0, in our DFT code (155 atoms): 70 s on one H100.", "single points in r²SCAN, TASK, HSE06, HISS, DD-PBE0, DD-RSH-CAM, with the search for lower states, in our DFT code (155 atoms): 148 s on one H100.", "effective masses by perturbation theory, in r²SCAN, TASK and HSE06, in our DFT code (155 atoms): 28 s on one H100.", "r²SCAN relaxations that test the cell's ageing, in our DFT code (156 atoms): 1,115 s on 16 vCPUs (AMD EPYC)."]}